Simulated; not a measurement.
{"formula": "Ti2V4O9", "space_group": "P-3c1", "property": "infrared spectrum", "method": {"name": "r²SCAN+U (U = 1.4 eV on Ti and 1 eV on V), from the harmonic vibrations at Γ and the Born charges, with those charges from Berry phases, and with the electronic permittivity in HSE06", "program": "dft", "known_error": "In our tests of r²SCAN on 200 measured infrared and Raman lines of 41 crystals, half of the frequencies were within 1.6% and nine in ten within 7%, soft ones worst, but no intensity was compared with a measurement; none of those tests was on a magnet."}, "notes": ["In our tests HSE06's electronic permittivity was 5% below the measured one in MnO, and 7 to 25% below PBEsol+U's in four oxides.", "By symmetry, the optical modes are 7A1g + 15Eg, seen in Raman spectra alone; 7A2u + 14Eu, seen in infrared spectra alone; and 7A1u + 8A2g, seen in neither.", "Only a few kinds of bond are examined in naming a mode's motion, so it may also stretch others.", "The lines are at their harmonic, transverse frequencies. Stability away from Γ wasn't calculated. Intensities are areas, averaged over directions and for a mole of the formula as it's written. A relative one has the largest as 100, and is null where symmetry forbids the line. Brackets give the direction of the field that is absorbed. Only the main shares of the kinetic energy are given.", "The remaining notes are on the crystal's structure and ground state.", "In our tests on oxides, the gap in r²SCAN with a U missed measured ones by 0.5 eV on average, and was about as often too wide as too narrow.", "r²SCAN+U can choose the wrong magnetic order, or give one to a crystal that really has none."], "structure": {"cell": {"a": 5.069, "c": 13.889}, "sites": [["Ti", "4c", 0, 0, 0.1473], ["V", "4d", "1/3", "2/3", 0.01], ["V", "4d", "1/3", "2/3", 0.3179], ["O", "6f", 0.2983, 0, 0.25], ["O", "12g", 0.0223, 0.3453, 0.9142]], "relaxed_in": "r²SCAN+U (U = 1.4 eV on Ti and 1 eV on V)", "starting_structure": "a calculated one from the Alexandria database"}, "values": {"infrared_active_lines": 21, "strongest_line_cm-1": 439, "its_intensity_km_per_mol": 8809, "total_intensity_km_per_mol": 22354, "highest_polar_longitudinal_frequency_cm-1": 726, "lines": [{"frequency_cm-1": 103, "symmetry": "Eu (⊥ c)", "relative_intensity": 0, "raman_active": false, "kinetic_energy": "V 45%, Ti 31%, O 24%"}, {"frequency_cm-1": 123, "symmetry": "Eg", "relative_intensity": null, "raman_active": true, "kinetic_energy": "V 42%, O 32%, Ti 26%"}, {"frequency_cm-1": 177, "symmetry": "A2g", "relative_intensity": null, "raman_active": false, "kinetic_energy": "V 44%, O 37%, Ti 19%"}, {"frequency_cm-1": 179, "symmetry": "A1u", "relative_intensity": null, "raman_active": false, "kinetic_energy": "V 68%, O 32%"}, {"frequency_cm-1": 183, "symmetry": "Eg", "relative_intensity": null, "raman_active": true, "kinetic_energy": "Ti 65%, V 22%"}, {"frequency_cm-1": 218, "symmetry": "A2u (∥ c)", "relative_intensity": 2, "raman_active": false, "kinetic_energy": "Ti 58%, V 37%"}, {"frequency_cm-1": 222, "symmetry": "Eu (⊥ c)", "relative_intensity": 0, "raman_active": false, "kinetic_energy": "V 72%, O 22%"}, {"frequency_cm-1": 225, "symmetry": "A1g", "relative_intensity": null, "raman_active": true, "kinetic_energy": "V 84%"}, {"frequency_cm-1": 225, "symmetry": "A2g", "relative_intensity": null, "raman_active": false, "kinetic_energy": "Ti 58%, V 38%"}, {"frequency_cm-1": 241, "symmetry": "Eg", "relative_intensity": null, "raman_active": true, "kinetic_energy": "V 65%, O 30%"}, {"frequency_cm-1": 257, "symmetry": "Eg", "relative_intensity": null, "raman_active": true, "kinetic_energy": "V 45%, O 42%"}, {"frequency_cm-1": 260, "symmetry": "A2g", "relative_intensity": null, "raman_active": false, "kinetic_energy": "V 83%, O 16%"}, {"frequency_cm-1": 266, "symmetry": "Eu (⊥ c)", "relative_intensity": 2, "raman_active": false, "kinetic_energy": "V 41%, Ti 32%, O 27%"}, {"frequency_cm-1": 266, "symmetry": "A1u", "relative_intensity": null, "raman_active": false, "kinetic_energy": "V 48%, Ti 48%"}, {"frequency_cm-1": 268, "symmetry": "A1g", "relative_intensity": null, "raman_active": true, "kinetic_energy": "V 73%"}, {"frequency_cm-1": 293, "symmetry": "Eu (⊥ c)", "relative_intensity": 0, "raman_active": false, "kinetic_energy": "V 60%, O 28%"}, {"frequency_cm-1": 301, "symmetry": "Eg", "relative_intensity": null, "raman_active": true, "kinetic_energy": "O 73%, V 16%"}, {"frequency_cm-1": 315, "symmetry": "A2u (∥ c)", "relative_intensity": 0, "raman_active": false, "kinetic_energy": "O 76%, V 24%"}, {"frequency_cm-1": 324, "symmetry": "Eg", "relative_intensity": null, "raman_active": true, "kinetic_energy": "V 69%, O 26%"}, {"frequency_cm-1": 326, "symmetry": "Eu (⊥ c)", "relative_intensity": 4, "raman_active": false, "kinetic_energy": "O 54%, Ti 24%, V 22%"}, {"frequency_cm-1": 332, "symmetry": "A2u (∥ c)", "relative_intensity": 0, "raman_active": false, "kinetic_energy": "O 51%, V 44%"}, {"frequency_cm-1": 340, "symmetry": "Eg", "relative_intensity": null, "raman_active": true, "kinetic_energy": "V 52%, O 31%, Ti 17%"}, {"frequency_cm-1": 347, "symmetry": "A2g", "relative_intensity": null, "raman_active": false, "kinetic_energy": "O 85%"}, {"frequency_cm-1": 350, "symmetry": "Eu (⊥ c)", "relative_intensity": 20, "raman_active": false, "kinetic_energy": "Ti 50%, O 36%"}, {"frequency_cm-1": 351, "symmetry": "A1g", "relative_intensity": null, "raman_active": true, "kinetic_energy": "O 51%, Ti 44%"}, {"frequency_cm-1": 361, "symmetry": "Eg", "relative_intensity": null, "raman_active": true, "kinetic_energy": "O 48%, V 40%"}, {"frequency_cm-1": 362, "symmetry": "Eu (⊥ c)", "relative_intensity": 12, "raman_active": false, "kinetic_energy": "O 75%, V 23%"}, {"frequency_cm-1": 365, "symmetry": "A1u", "relative_intensity": null, "raman_active": false, "kinetic_energy": "O 77%, V 22%"}, {"frequency_cm-1": 370, "symmetry": "Eg", "relative_intensity": null, "raman_active": true, "kinetic_energy": "O 56%, Ti 23%, V 20%"}, {"frequency_cm-1": 375, "symmetry": "Eu (⊥ c)", "relative_intensity": 9, "raman_active": false, "kinetic_energy": "O 67%, V 31%"}, {"frequency_cm-1": 396, "symmetry": "A2g", "relative_intensity": null, "raman_active": false, "kinetic_energy": "O 95%"}, {"frequency_cm-1": 400, "symmetry": "A1g", "relative_intensity": null, "raman_active": true, "kinetic_energy": "O 71%, Ti 18%"}, {"frequency_cm-1": 407, "symmetry": "A2u (∥ c)", "relative_intensity": 5, "raman_active": false, "kinetic_energy": "O 64%, V 28%"}, {"frequency_cm-1": 418, "symmetry": "A1u", "relative_intensity": null, "raman_active": false, "kinetic_energy": "V 53%, Ti 40%"}, {"frequency_cm-1": 435, "symmetry": "Eg", "relative_intensity": null, "raman_active": true, "kinetic_energy": "O 86%"}, {"frequency_cm-1": 437, "symmetry": "Eu (⊥ c)", "relative_intensity": 14, "raman_active": false, "kinetic_energy": "O 89%", "motion": "stretches Ti–O and V–O"}, {"frequency_cm-1": 439, "symmetry": "A2u (∥ c)", "relative_intensity": 100, "raman_active": false, "kinetic_energy": "O 76%, V 18%", "motion": "stretches V–O"}, {"frequency_cm-1": 463, "symmetry": "Eg", "relative_intensity": null, "raman_active": true, "kinetic_energy": "O 93%", "motion": "stretches V–O"}, {"frequency_cm-1": 465, "symmetry": "A2g", "relative_intensity": null, "raman_active": false, "kinetic_energy": "O 84%, V 15%", "motion": "stretches V–O"}, {"frequency_cm-1": 468, "symmetry": "Eu (⊥ c)", "relative_intensity": 26, "raman_active": false, "kinetic_energy": "O 84%, V 16%", "motion": "stretches V–O"}, {"frequency_cm-1": 469, "symmetry": "Eg", "relative_intensity": null, "raman_active": true, "kinetic_energy": "O 94%", "motion": "stretches V–O"}, {"frequency_cm-1": 474, "symmetry": "Eu (⊥ c)", "relative_intensity": 8, "raman_active": false, "kinetic_energy": "O 85%", "motion": "stretches V–O"}, {"frequency_cm-1": 476, "symmetry": "A1g", "relative_intensity": null, "raman_active": true, "kinetic_energy": "O 62%, V 24%", "motion": "stretches V–O"}, {"frequency_cm-1": 493, "symmetry": "A1u", "relative_intensity": null, "raman_active": false, "kinetic_energy": "O 98%", "motion": "stretches V–O and Ti–O"}, {"frequency_cm-1": 500, "symmetry": "A1g", "relative_intensity": null, "raman_active": true, "kinetic_energy": "O 98%", "motion": "stretches Ti–O and V–O"}, {"frequency_cm-1": 545, "symmetry": "A2u (∥ c)", "relative_intensity": 11, "raman_active": false, "kinetic_energy": "O 99%", "motion": "stretches V–O"}, {"frequency_cm-1": 545, "symmetry": "A1u", "relative_intensity": null, "raman_active": false, "kinetic_energy": "O 91%", "motion": "stretches V–O"}, {"frequency_cm-1": 559, "symmetry": "Eg", "relative_intensity": null, "raman_active": true, "kinetic_energy": "O 94%", "motion": "stretches V–O"}, {"frequency_cm-1": 563, "symmetry": "Eu (⊥ c)", "relative_intensity": 12, "raman_active": false, "kinetic_energy": "O 96%", "motion": "stretches V–O"}, {"frequency_cm-1": 568, "symmetry": "Eg", "relative_intensity": null, "raman_active": true, "kinetic_energy": "O 91%", "motion": "stretches Ti–O and V–O"}, {"frequency_cm-1": 577, "symmetry": "Eg", "relative_intensity": null, "raman_active": true, "kinetic_energy": "O 91%", "motion": "stretches V–O and Ti–O"}, {"frequency_cm-1": 582, "symmetry": "Eu (⊥ c)", "relative_intensity": 7, "raman_active": false, "kinetic_energy": "O 91%", "motion": "stretches Ti–O and V–O"}, {"frequency_cm-1": 586, "symmetry": "Eu (⊥ c)", "relative_intensity": 19, "raman_active": false, "kinetic_energy": "O 89%", "motion": "stretches Ti–O and V–O"}, {"frequency_cm-1": 623, "symmetry": "A2g", "relative_intensity": null, "raman_active": false, "kinetic_energy": "O 99%", "motion": "stretches Ti–O and V–O"}, {"frequency_cm-1": 628, "symmetry": "A2u (∥ c)", "relative_intensity": 0, "raman_active": false, "kinetic_energy": "O 97%", "motion": "stretches V–O and Ti–O"}, {"frequency_cm-1": 644, "symmetry": "A1u", "relative_intensity": null, "raman_active": false, "kinetic_energy": "O 91%", "motion": "stretches V–O and Ti–O"}, {"frequency_cm-1": 645, "symmetry": "A1g", "relative_intensity": null, "raman_active": true, "kinetic_energy": "O 96%", "motion": "stretches Ti–O and V–O"}, {"frequency_cm-1": 667, "symmetry": "A2g", "relative_intensity": null, "raman_active": false, "kinetic_energy": "O 81%", "motion": "stretches V–O and Ti–O"}]}, "ground_state": {"method": "r²SCAN+U", "program": "dft", "energy_above_hull_meV_per_atom": 0, "magnetic_order": "antiferromagnetic"}, "notes_on_the_results": {"notes": ["The Born charges, as means over directions and each element's atoms, are 6.29 for Ti, 2.61 for V and −2.56 for O. A line's dipole needn't follow from the mean Born charges, since their principal values run from 0.45 to 4.96 for V and from −6.03 to −0.50 for O."]}, "run_times": {"this_property": ["r²SCAN+U finite-difference Γ-point phonons with their ground state (30 atoms, 72 k-points, spin-polarised): 18 min on 16 vCPUs (AMD EPYC).", "r²SCAN+U single point with Berry-phase polarisation (30 atoms, 192 k-points, spin-polarised): 1.7 min on 4 vCPUs (AMD EPYC).", "r²SCAN+U single point with Berry-phase polarisation, 6 runs (30 atoms, 192 k-points, spin-polarised): 7 to 8 s each on one H100 GPU, summing to 43 s.", "r²SCAN+U single point with Berry-phase polarisation, 9 runs (30 atoms, 192 k-points, spin-polarised): 74 s to 3.5 min each on 16 vCPUs, summing to 20 min.", "HSE06 single point (30 atoms, 36 k-points, spin-polarised): 4.0 min on 16 vCPUs (AMD EPYC 9R45).", "HSE06 DFPT permittivity and Born charges with their ground state (30 atoms, 36 k-points, further k-points of its own for the field's response, spin-polarised): 11 min on 32 vCPUs (AMD EPYC).", "Together these used 17 vCPU-hours and 43 s of an H100."]}}